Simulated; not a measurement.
{"step": "CHOH* → HCO* + H*", "face": "MnP-type RhSi(011)", "about": "Part of a network of reactions for the thermal atomic layer deposition of RhSi on itself. The slab was cut from the crystal at rev-vdW-DF2's lattice (a = 5.570, b = 3.107, c = 6.393 Å), and is 7.0 Å thick, with its lowest 50% of atoms held and Si outermost. In rev-vdW-DF2 it had the lowest surface energy of 38 endings of 9 low-index faces that aren't polar, each in its smallest cell, at chemical potentials midway between those of the film's equilibria with its two neighbouring solids. In rev-vdW-DF2's tests of this slab with Cl, CO and an adatom, a finer k-mesh than the energies' moved an energy of adsorption by up to 0.02 eV (1.2%), and more held layers by 0.05 eV (3.8%), where the percentages are of those energies' mean size. The film is taken to be this form of the crystal, though it may grow in another, or be amorphous.", "method": "Plane-wave PAW DFT in our DFT code. rev-vdW-DF2 made the structures and vibrations, from starts that learned potentials proposed, and r²SCAN+rVV10, optB88-vdW and RPBE are single points on those structures. optB88-vdW is close kin to rev-vdW-DF2, so their agreement shows little, and RPBE has no dispersion, so it binds large fragments too weakly. A star marks what is adsorbed. Each fragment is alone in its cell on a clean face, where a film that grows is crowded and rough. Energies are electronic, with no zero-point energy unless they say so. The slab is Rh48Si48, with its lowest 48 atoms held, in a cell of 1.58 nm² by 22.5 Å, with a dipole correction. Its k-mesh is 2×2 shifted for structures and 2×2 shifted for energies, which are extrapolated from a Gaussian smearing of 0.2 eV. Each energy had a search for lower electronic states. rev-vdW-DF2's also tested for a magnet, and the other methods have spin only where it found one. Wavenumbers are with the slab held still, so by the reduced mass the stretch of a bond to one of its atoms is too low, by up to about half where that atom is much the lighter. Reactants and products are each at their lowest found, and apart, from runs that aren't among those timed here. Atoms count as bonded within 1.22 times the sum of their covalent radii plus 0.1 Å, and hollows of different stacking aren't told apart.", "search": "The learned potential PET-MAD began 18 scans and 40 guesses with the bonds half made, and refined the lowest, which it also tried at 24 other places. Another learned potential climbed from 32 copies of the lowest tops. DFT tried 3 of the lowest paths, and a lower one may exist. Moves between sites and conformers are taken to be faster than the step. One calculator jumped between all these structures, which is the likely cause of any warning on its trajectory's energy.", "known_errors": ["Against 15 barriers of small molecules on Ru, Rh, Ir and NiAl, derived from measurements (three are those of functionals that match molecular beams, one of them RPBE), the mean absolute error was 0.41 eV (46% of the mean size) in rev-vdW-DF2, 0.50 (55%) in r²SCAN+rVV10, 0.35 (39%) in optB88-vdW and 0.16 (18%) in RPBE. On average rev-vdW-DF2 put the 7 from the gas 0.56 eV (77%) too low, the 5 splittings on the surface 0.29 eV (31%) too low and the 3 recombinations 0.28 eV (22%) too high. In rev-vdW-DF2, 29 differences between them of over 0.2 eV (0.87 on average) were 58% off, and 86% had the right sign. So rev-vdW-DF2 missed our pass mark (0.2 eV and 25%, with differences under 50% off and 85% right in sign). RPBE met it. Trends between faces are barely tested. No measured case had a halogen, a precursor or a large ligand, or was on Mo or a silicide.", "A random 162 steps were searched again on PET-MAD alone, about three times as hard and from another seed. In rev-vdW-DF2 its top was over 0.1 eV lower (about 14% of a typical barrier) in 24, and that much higher in 11. Only 10 of the lower ones were converged saddles that lead to the products, and those were at most 0.5 eV lower.", "As a test of the program alone, VASP made r²SCAN+rVV10 single points on the same structures for 1099 steps of smaller fragments without spin. Its barriers differed from our DFT code's by a mean 0.004 eV (0.6% of their mean size), and by at most 0.03."], "outcome": "The top is a saddle that was converged on DFT's forces, with a negative curvature along its mode. DFT relaxations from its two sides gave the structures before and after it. Those could stop at 0.05 eV/Å, so either may be a shelf and no true minimum.", "top_above_the_reactants_eV": {"rev-vdW-DF2": 0.46, "r²SCAN+rVV10": 0.51, "optB88-vdW": 0.47, "RPBE": 0.43, "range": "0.08 eV, 17% of their mean size (0.05 eV without RPBE)"}, "reaction_energy_eV": {"rev-vdW-DF2": -0.41, "r²SCAN+rVV10": -0.45, "optB88-vdW": -0.46, "RPBE": -0.35, "range": "0.11 eV, 26% of their mean size (0.05 eV without RPBE)", "signs": "agree"}, "rates": {"about": "By transition-state theory, at kT/h over the highest in free energy of the top and the two sides, with no tunnelling, diffusion or count of equivalent paths. Where two fragments meet, a constant is per site, and is to be multiplied by both coverages. The adsorbate's atoms vibrate harmonically on a rigid slab, with imaginary modes and those under 50 cm⁻¹ raised to that, which understates the entropy of what is loosely bound.", "°C": [200, 300, 400], "forward": {"rev-vdW-DF2_zero_point_change_to_the_top_eV": -0.18, "rev-vdW-DF2_prefactor_over_the_top_at_300_°C_per_s": "9.2e+12", "log10_rate_constant_per_s": {"rev-vdW-DF2": [9.9, 10.5, 10.9], "r²SCAN+rVV10": [9.3, 10.0, 10.5], "optB88-vdW": [9.8, 10.4, 10.9], "RPBE": [10.2, 10.8, 11.1], "range": [0.9, 0.8, 0.6], "range_without_RPBE": [0.6, 0.5, 0.4]}}, "backward": {"rev-vdW-DF2_zero_point_change_to_the_top_eV": -0.07, "rev-vdW-DF2_prefactor_over_the_top_at_300_°C_per_s": "2.7e+13", "log10_rate_constant_per_s": {"rev-vdW-DF2": [4.9, 6.4, 7.5], "r²SCAN+rVV10": [3.8, 5.6, 6.8], "optB88-vdW": [4.3, 6.0, 7.1], "RPBE": [5.8, 7.2, 8.2], "range": [2.0, 1.6, 1.4], "range_without_RPBE": [1.1, 0.8, 0.7]}}}, "in_rev-vdW-DF2": {"apart": {"CHOH*": "C to 1 Rh and 1 Si", "HCO*": "C to 1 Rh and 1 Si; O to 1 Si", "H*": "H to 1 Si"}, "along_the_path": {"before": {"eV_against_the_top_on_the_structures_mesh": -0.46, "parting_O3–H4_Å": 0.99, "bonded": "C to 1 Rh and 1 Si"}, "top": {"eV_against_the_top_on_the_structures_mesh": 0.0, "parting_O3–H4_Å": 1.33, "bonded": "C to 1 Si; H to 1 Rh"}, "after": {"eV_against_the_top_on_the_structures_mesh": -0.34, "parting_O3–H4_Å": 2.72, "bonded": "C to 1 Si; H to 2 Rh"}}, "at_the_top": {"bonds_to_the_slab_Å": {"C1–Si(s)": [1.9], "H4–Rh(s)": [1.84]}, "own_bonds_Å": {"C1–H2": 1.1, "C1–O3": 1.26}, "bader_charge_e": -0.47, "bader_charges_e": {"C1": 0.21, "H2": 0.07, "O3": -1.01, "H4": 0.26}, "work_function_eV": {"clean": 4.84, "with_it": 4.74}, "d_band_centre_of_the_bonded_atoms_when_clean_eV": -2.06, "largest_move_of_a_slab_atom_Å": 0.18, "wavenumbers_cm-1": "1053i 63 175 246 386 582 734 875 1166 1273 1480 2945", "structure_Å": "C1 0.00 0.00 1.95; H2 -0.53 -0.46 2.80; O3 1.17 0.41 2.17; H4 1.53 0.90 0.99; Si(s) -0.64 0.20 0.17; Rh(s) 1.33 1.40 -0.78"}}, "run_times": ["a search for a fragment's poses with the learned potential PET-MAD (100 atoms): 119 s on 16 vCPUs (AMD EPYC).", "a search for a step's saddles with the learned potential PET-MAD (100 atoms): 866 s on 16 vCPUs (AMD EPYC).", "rev-vdW-DF2 search for a saddle and its ends in our DFT code, with the learned potential PET-MAD choosing the steps (100 atoms): 1,376 s on 16 vCPUs (AMD EPYC).", "rev-vdW-DF2 relaxation of a slab in our DFT code (96 atoms): 34 s on 16 vCPUs (AMD EPYC).", "rev-vdW-DF2 single point on a slab in our DFT code, with a search for lower electronic states, 3 runs (96 to 100 atoms): 20 to 299 s each on 16 vCPUs (AMD EPYC).", "r²SCAN+rVV10 single point on a slab in our DFT code, with a search for lower electronic states, 2 runs (96 to 100 atoms): 98 to 225 s each on 16 vCPUs (AMD EPYC).", "optB88-vdW single point on a slab in our DFT code, with a search for lower electronic states, 2 runs (96 to 100 atoms): 34 to 43 s each on 16 vCPUs (AMD EPYC).", "RPBE single point on a slab in our DFT code, with a search for lower electronic states, 2 runs (96 to 100 atoms): 19 to 43 s each on 16 vCPUs (AMD EPYC, Intel Xeon).", "searches for saddles and their ends with a learned potential, and not DFT (100 atoms): 15 s on one shared H100.", "rev-vdW-DF2 force constants of an adsorbate by finite differences in our DFT code (100 atoms): 584 s on 16 vCPUs (AMD EPYC)."]}